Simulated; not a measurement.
{"formula": "LiInSiO4", "space_group": "Pnma", "property": "lattice thermal conductivity", "of": {"temperature_K": 300}, "method": {"name": "the phonons' Boltzmann equation with three-phonon, four-phonon and isotope scattering, and wave-like tunnelling between branches, on forces from r²SCAN", "program": "The DFT code, and phono3py 4.13, with our own scripts for the force constants, the four-phonon rates and the isotopes' scattering", "known_error": "In our test of r²SCAN near 300 K on 44 crystals that are bonded in three dimensions, it lay typically 13% above single crystals' measured values and 50% above polycrystals', and one in ten was off by a factor of 2. Our first tests had four-phonon rates from the quartic constants alone. With this record's method, on r²SCAN's or r²SCAN+rVV10's forces from the DFT code, 68 crystals' conductivities near 300 K lay a median of 12% above their measured values, and missed them by a factor of 1.3 on average. Most of those have no molecular ion."}, "notes": ["The conductivity is a mean over directions, for the perfect lattice as it is at 0 K, whether or not that survives to this temperature.", "The force constants were fitted to the forces in 50 randomly displaced supercells, with Born charges found by perturbation theory with r²SCAN.", "The strongest bonds set the cubic forces' share, which says little of a loosely held atom.", "The carriers' medians are weighted by the heat that each mode carries, and that of the free path needn't be the product of the other two. These medians follow whichever modes still carry the heat, so more scattering can raise them.", "Branches are counted from the lowest at each wavevector.", "The phonons' mesh has 189 wavevectors, and a listed mode's share of the heat is that of all its equivalent wavevectors together. The modes nearest Γ also stand for the longer waves that the mesh misses, so their shares, and those of the lowest frequencies, depend on the mesh.", "Tunnelling between branches is in the conductivity, and is left out of the shares of the heat and of the medians.", "An element's sites are numbered in the order in which the structure lists them.", "Wavevectors q are in the reciprocal axes of the conventional cell.", "The remaining notes are on the crystal's structure and ground state.", "The gap in r²SCAN is typically 20 to 30% too narrow, by our tests."], "structure": {"cell": {"a": 10.493, "b": 6.073, "c": 4.846}, "sites": [["Li", "4a", 0, 0, 0], ["In", "4c", 0.2246, 0.25, 0.4768], ["Si", "4c", 0.4119, 0.25, 0.922], ["O", "4c", 0.0543, 0.25, 0.7079], ["O", "4c", 0.4031, 0.25, 0.2531], ["O", "8d", 0.1626, 0.5414, 0.2703]], "relaxed_in": "r²SCAN", "starting_structure": "a measured one from the Crystallography Open Database"}, "values": {"conductivity_W_per_m_K": 3.9, "conductivity_by_axis_W_per_m_K": {"a": 3.4, "b": 4.5, "c": 4.0}, "isotopically_pure_conductivity_W_per_m_K": 4.0, "conductivity_in_100_nm_grains_W_per_m_K": 3.0, "conductivity_by_axis_within_one_100_nm_grain_W_per_m_K": {"a": 2.5, "b": 3.4, "c": 3.0}, "frequency_below_which_heat_is_carried_in_100_nm_grains_cm-1": {"50%": 83, "90%": 242}, "percent_of_heat_by_the_lowest_three_branches_in_100_nm_grains": 60, "lattice_thermal_diffusivity_mm2_per_s": 1.5, "isochoric_heat_capacity_MJ_per_m3_K": 2.64, "heat_carriers": {"median_free_path_nm": 23, "median_speed_km_per_s": 3.3, "median_lifetime_ps": 7.2, "percent_of_heat_capacity_that_carries_half_the_heat": 0.75}, "frequency_below_which_heat_is_carried_cm-1": {"50%": 67, "90%": 171}, "percent_of_heat_by_frequency_cm-1": {"0 to 50": 32, "50 to 100": 44, "100 to 150": 13, "150 to 200": 3, "200 to 250": 2, "250 to 300": 1, "300 to 350": 2, "over 350": 4}, "percent_of_heat_by_branch": {"1": 19, "2": 38, "3": 12, "4": 6, "5": 6, "6": 2, "7 to 84": 17}, "modes_that_carry_the_most_heat": [{"branch": 2, "at": "q = (0, 1/7, 1/9)", "equivalent_wavevectors": 4, "frequency_cm-1": 44, "speed_km_per_s": 3.8, "lifetime_ps": 46, "percent_of_heat": 7.4}, {"branch": 2, "at": "q = (1/3, 0, 1/9)", "equivalent_wavevectors": 4, "frequency_cm-1": 49, "speed_km_per_s": 3.5, "lifetime_ps": 22, "percent_of_heat": 3.8}, {"branch": 2, "at": "q = (0, 1/7, 0)", "equivalent_wavevectors": 2, "frequency_cm-1": 29, "speed_km_per_s": 3.6, "lifetime_ps": 46, "percent_of_heat": 3.8}, {"branch": 2, "at": "q = (1/3, 1/7, 1/9)", "equivalent_wavevectors": 8, "frequency_cm-1": 57, "speed_km_per_s": 3.4, "lifetime_ps": 14, "percent_of_heat": 3.8}, {"branch": 2, "at": "q = (1/3, 1/7, 0)", "equivalent_wavevectors": 4, "frequency_cm-1": 48, "speed_km_per_s": 3.4, "lifetime_ps": 22, "percent_of_heat": 3.6}, {"branch": 3, "at": "q = (0, 1/7, 0)", "equivalent_wavevectors": 2, "frequency_cm-1": 52, "speed_km_per_s": 6.3, "lifetime_ps": 12, "percent_of_heat": 3.1}, {"branch": 1, "at": "q = (1/3, 0, 0)", "equivalent_wavevectors": 2, "frequency_cm-1": 38, "speed_km_per_s": 3.4, "lifetime_ps": 25, "percent_of_heat": 2.8}, {"branch": 1, "at": "q = (1/3, 1/7, 1/9)", "equivalent_wavevectors": 8, "frequency_cm-1": 55, "speed_km_per_s": 3.4, "lifetime_ps": 9.4, "percent_of_heat": 2.7}], "heat_capacity_weighted_anharmonic_linewidth_percent_of_frequency": 3.3, "cubic_forces_at_classical_thermal_displacements_percent_of_harmonic": 14, "four_phonon_percent_of_heat_carrying_phonons_scattering": 9, "tunnelling_percent_of_conductivity": 10}, "ground_state": {"method": "r²SCAN", "program": "dft", "energy_above_hull_meV_per_atom": 0, "magnetic_order": "none"}, "notes_on_the_results": {"notes": ["The isotopes' scattering is by Tamura's formula, with each atom's density of modes from our own sum over 11,904 wavevectors, in place of phono3py's widths.", "The four-phonon rates are our own sum of the golden rule. Beside the quartic constants, their amplitude has the cubic ones in second order, which cancel much of the quartic term where stiff bonds swing.", "Resonances, which the three-phonon rates already count, are subtracted from the four-phonon ones, and a rate that then falls below zero is set to zero.", "The conductivity along a may not be converged, since the mesh of phonons has no more wavevectors along a than the coarser one that checks it.", "The conductivity would be 10% higher without four-phonon scattering, and unchanged in the relaxation-time approximation.", "Our own correction for the longest sound waves, which phono3py's mesh samples poorly, gives 15% of the conductivity.", "The grains' walls are taken to scatter every phonon. The conductivity in grains includes 0.39 W/(m K) of tunnelling, which was calculated again with the walls' scattering added to the modes' widths. The values by axis within one grain include tunnelling.", "Tunnelling isn't calculated again for the mean values without four-phonon scattering and with one isotope of each element, but is held at 0.39 W/(m K).", "By the fitted force constants, the lowest optical mode at Γ is 87 cm⁻¹, moving the atoms mostly along c, with 72% of its kinetic energy on In and 21% on O (15% on O3); and the lowest mode of the waves that double the cell, at q = (1/2, 0, 0), is 55 cm⁻¹, moving the atoms mostly along c, with 61% of its kinetic energy on In, 26% on O (14% on O3) and 11% on Si. A mode can be low because its atoms are heavy, so these shares needn't show which atom is held most loosely.", "A separate calculation of its harmonic spectrum, by frozen waves, found no imaginary mode at its own wavevectors."]}, "run_times": {"this_property": ["Drawing of randomly displaced supercells: 2 s on 4 vCPUs (AMD EPYC).", "r²SCAN single point, 54 runs: from 7 s (112 atoms, 2 k-points) to 23 s (140 atoms, 6 k-points) on 16 vCPUs (AMD EPYC), summing to 11 min.", "r²SCAN DFPT permittivity and Born charges with their ground state (28 atoms, 36 k-points, further k-points of its own for the field's response): 19 s on 16 vCPUs (AMD EPYC).", "phono3py and our own script, phonon Boltzmann transport with three-phonon scattering and randomly sampled four-phonon processes, after a fit of force constants to given forces (28 atoms, 189 three-phonon q-points): 14 min on 16 vCPUs (AMD EPYC).", "Together these used 6.8 vCPU-hours."]}}